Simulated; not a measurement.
{"formula": "FeAuZn6", "space_group": "P4/mmm", "property": "magnetic moments under pressure", "method": {"name": "r²SCAN, from cells of slightly less and more volume with the shape and atoms relaxed, at 0 K", "program": "dft", "known_error": "In our tests of r²SCAN on three strongly magnetic metals, the net moment's fall with pressure was within 12% of the measured one in two of them, but three times too small in YFe₂, and in 29 crystals whose d ln m/d ln V was 1 or more, another meta-GGA found no magnetic order in half, and typically differed by a factor of two in the rest."}, "notes": ["The values leave out spin–orbit coupling.", "The remaining notes are on the crystal's structure and ground state.", "r²SCAN puts the magnetic metals Cr, Fe and Co too low in energy beside many of their compounds, so one that has been made can seem unstable, most of all where that element is among its competing phases.", "r²SCAN can give a metal moments that are too large, or that the real one lacks, and can choose the wrong order."], "values": {"log_moment_slope_with_log_volume": 0.82, "hydrostatic_bulk_modulus_GPa": 116}, "structure": {"cell": {"a": 3.874, "c": 7.466}, "sites": [["Fe", "1a", 0, 0, 0], ["Au", "1b", 0, 0, 0.5], ["Zn", "1c", 0.5, 0.5, 0], ["Zn", "1d", 0.5, 0.5, 0.5], ["Zn", "4i", 0, 0.5, 0.2385]], "relaxed_in": "r²SCAN", "starting_structure": "a guess, made by putting other elements into a known structure and scaling its cell"}, "ground_state": {"method": "r²SCAN", "program": "dft", "energy_above_hull_meV_per_atom": 46, "magnetic_order": "antiferromagnetic"}, "notes_on_the_results": {"notes": ["With 2% less and more volume (steps of 0.02 in ln V), and the shape and atoms relaxed, in the same magnetic order, the pressure changes by +2.45 and −2.21 GPa, which is a bulk modulus of 116 GPa. Each 1% of volume changes a by 0.34% and c by 0.32%.", "The integral of the spin density's size, which is 0.39 μB per atom, changes by −1.67% when squeezed and by +1.62% when stretched, so d ln m/d ln V is 0.82."]}, "run_times": {"this_property": ["r²SCAN relaxation in a fixed cell, 7 runs (16 atoms, 392 k-points, spin-polarised): from 14 s (1 step) to 30 s (3 steps) on 16 vCPUs (AMD EPYC), summing to 2.5 min."]}}